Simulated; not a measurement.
{"formula": "BaZnCr2O8", "space_group": "R-3", "property": "band gap under pressure", "method": {"name": "r²SCAN, from cells of slightly less and more volume with the shape and atoms relaxed, at 0 K", "program": "dft", "known_error": "In our tests of r²SCAN on nine mostly stiff crystals without moments, the gap's dE/d ln V was on average 1.0 eV from the measured one and its dE/dP 7 meV per GPa, though a soft crystal's error per GPa can be many times that."}, "notes": ["The remaining notes are on the crystal's structure and ground state.", "In a chromate or an alkali metal's vanadate, the gap in r²SCAN can be too wide, as four were by 15 to 23% in our tests."], "caution": "Some of these results are doubtful; see the notes after them.", "structure": {"cell": {"a": 5.033, "c": 21.864}, "sites": [["Ba", "3a", 0, 0, 0], ["Zn", "3b", 0, 0, 0.5], ["Cr", "6c", 0, 0, 0.2437], ["O", "6c", 0, 0, 0.3188], ["O", "18f", 0.0143, 0.3613, 0.8889]], "relaxed_in": "r²SCAN", "starting_structure": "a calculated one from the Alexandria database"}, "values": {"gap_slope_with_pressure_meV_per_GPa": -5.3, "gap_slope_with_log_volume_eV": 0.29, "least_direct_gap_slope_with_log_volume_eV": 0.32, "hydrostatic_bulk_modulus_GPa": 54.4}, "ground_state": {"method": "r²SCAN", "program": "dft", "energy_above_hull_meV_per_atom": 29, "band_gap_eV": 2.91, "magnetic_order": "none"}, "notes_on_the_results": {"notes": ["With 2% less and more volume (steps of 0.02 in ln V), and the shape and atoms relaxed, the pressure changes by +1.16 and −1.02 GPa, which is a bulk modulus of 54.4 GPa. Each 1% of volume changes a by 0.22% and c by 0.55%.", "The r²SCAN gap changes by −6 meV when squeezed and by +6 meV when stretched, so dE/d ln V is 0.29 eV and dE/dP is −5.3 meV per GPa.", "The least direct gap changes by −6 meV when squeezed and by +7 meV when stretched, so its dE/d ln V is 0.32 eV and its dE/dP is −5.9 meV per GPa.", "A slope of under 1 eV in the volume is within the method's error, so even its sign is unsure."]}, "run_times": {"this_property": ["r²SCAN relaxation in a fixed cell, 5 runs (12 atoms, 256 k-points): from 7 s (1 step) to 13 s (5 steps) on 16 vCPUs (AMD EPYC), summing to 48 s.", "r²SCAN single point with band energies, 3 runs (12 atoms): from 10 s (64 k-points, bands at 35 k-points) to 13 s (81 k-points, bands at 53 k-points) on 4 vCPUs (AMD EPYC), summing to 35 s.", "Together these used 15 vCPU-minutes."]}}